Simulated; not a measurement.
{"formula": "K2Se5S4", "space_group": "P1", "property": "effective masses", "method": {"name": "r²SCAN+rVV10 without spin–orbit coupling or phonons, as the bare bands' conductivity masses, averaged over each edge's carriers at 300 K", "program": "The DFT code and BoltzTraP2 26.3.1", "known_error": "We have no test on bands as narrow as its holes', whose masses depend strongly on the functional, and whose real carriers often hop as small polarons, while in our tests the electrons' masses of 12 semiconductors were 8% off HSE06's."}, "notes": ["A carrier's mass is the harmonic mean over directions.", "The distance to the next band is the least at one k-point, among the states within 0.1 eV of the edge.", "Coordinates of k are in the reciprocal axes of the conventional cell.", "The remaining notes are on the crystal's structure and ground state.", "The gap in r²SCAN+rVV10 is typically 20 to 30% too narrow, by our tests."], "caution": "The crystal's structure or ground state is in some doubt; see the notes after the results.", "values": {"electron_mass_mₑ": 1.5, "electron_masses_by_direction_mₑ": {"at 6° from the normal to the bc plane": 0.82, "at 6° from [011]": 1.9, "at 19° from [01−1]": 3.8}, "electron_density_of_states_mass_mₑ": 2.0, "effective_density_of_conduction_states_at_300_K_per_cm3": 7.1e+19, "conduction_bottom_at": "zone-boundary point k = (0.5, 0, −0.5)", "distance_to_the_next_conduction_band_eV": 0.08, "hole_mass_mₑ": 4.6, "hole_masses_by_direction_mₑ": {"at 16° from b": 2.4, "at 4° from [11−1]": 4.7, "at 25° from the normal to the bc plane": 38}, "hole_density_of_states_mass_mₑ": 6.6, "effective_density_of_valence_states_at_300_K_per_cm3": 4.3e+20, "valence_top_at": "near k = (−0.25, 0.48, 0.28)", "distance_to_the_next_valence_band_eV": 0.39}, "structure": {"cell": {"a": 6.326, "b": 6.193, "c": 9.139, "alpha": 91.12, "beta": 98.71, "gamma": 115.27}, "sites": [["K", "1a", 0, 0, 0], ["K", "1a", 0.4042, 0.8918, 0.578], ["Se", "1a", 0.3131, 0.5304, 0.2074], ["Se", "1a", 0.4018, 0.7842, -0.0339], ["Se", "1a", 0.6108, 0.4478, 0.116], ["Se", "1a", 0.6545, 0.1531, 0.2595], ["Se", "1a", 0.8777, 0.8083, 0.6421], ["S", "1a", 0.1493, 0.4728, 0.8022], ["S", "1a", 0.2213, 0.2273, 0.3825], ["S", "1a", 0.8304, 0.4955, 0.7702], ["S", "1a", 0.9728, 0.3161, 0.4471]], "relaxed_in": "r²SCAN+rVV10", "starting_structure": "a calculated one from the Alexandria database"}, "ground_state": {"method": "r²SCAN+rVV10", "program": "dft", "energy_above_hull_meV_per_atom": 69, "magnetic_order": "none"}, "notes_on_the_results": {"notes": ["The remaining notes are on the crystal's structure and ground state.", "The crystal's relaxation moved far from the starting structure."]}, "run_times": {"this_property": ["r²SCAN+rVV10 single point with band energies, 5 runs (11 atoms, 40 k-points): from 18 s (bands at 86 k-points) to 42 s (bands at 320 k-points) on 16 vCPUs (Intel Xeon), summing to 2.6 min.", "r²SCAN+rVV10 single point with band energies (11 atoms, 40 k-points, bands at 1 k-point): 19 s on 4 vCPUs (Intel Xeon).", "BoltzTraP2, band interpolation and Boltzmann transport (11 atoms, 4 bands, 612 irreducible k-points): 7 s on 4 vCPUs (Intel Xeon).", "Together these used 43 vCPU-minutes."]}}